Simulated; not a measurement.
{"material": "amorphous Al₀.₈Sn₀.₂O₁.₃₇N₀.₁₅ on GaN", "family": "amorphous insulators on GaN and silicon carbide", "design": {"channel": "GaN", "host": "Al", "guest": "Sn", "share": 0.2, "nitrogen": 0.1}, "what": "one cell of amorphous Al₀.₈Sn₀.₂O₁.₃₇N₀.₁₅", "formula": "Al40Sn10N8O68", "method": "Quenched from the melt with the learned potential PET-MAD, which also gave the vibrations, and relaxed with its cell in r²SCAN (our DFT code). The gap with vibrations is from one snapshot, so its difference from the gap at rest is noisy. A gap is at Γ. It passes over one filled level for every 20 anions, and up to as many empty ones that are spread over fewer than ten atoms. The optical permittivity is from r²SCAN in VASP.", "check_against_measurements": {"summary": "Barriers for holes were compared with 18 photoemission values from three groups, mostly of simple oxides on GaN. A change of insulator within one group's values was 0.63 eV off, against 1.03 eV for predicting no change, but among the metal oxides alone it was hardly better than predicting no change. Barriers for electrons failed the same check (1.6 eV off, no better than no change), and oxynitrides, the interface's own dipole and the other properties are unchecked.", "properties": {"barrier for holes": {"bar": "missed, with an error in a change of 0.63 eV, where 0.5 was allowed and predicting no change gives 1.03", "least_change_taken_as_resolved": "0.65 eV"}}, "failed": {"barrier for electrons": "an error in a change of 1.63 eV, against a bar of 0.50 and 1.60 for predicting no change"}}, "known_limit": "Against 12 measured cases on GaN and SiC, ten of this method's conduction edges were within about 0.8 eV, as often high as low. MgO's was about 3 eV too low, and that of an oxide of Al and Ti 1.5 eV too high. So a change in the barrier for electrons between insulators was no better than predicting none.", "caveats": ["By our own rule, a cell is partly crystallised if its cations' strongest Bragg peak is over half a perfect crystal's. Glassy ones have 0.15 to 0.4 of it, and some lie between.", "The hybrid's gaps of these glasses can miss those of real films by about 2 eV either way. Silica's is 9.9 eV against a measured 8.9 (Afanas'ev and Stesmans, 2000), and MgO's barriers on GaN are 2.3 eV for holes and 0.1 for electrons, against a measured 1.2 and 2.8 (Supardan and colleagues, 2019)."], "quench_ps": 14.1, "partly_crystallised": false, "gap_ev": {"r2scan": 2.458, "hse06": 3.427, "dielectric_dependent_pbe0": 4.875, "dielectric_dependent_pbe0_with_vibrations": 4.654}, "cations": {"Al": {"anions_around": 4.4, "median_bond_angstrom": 1.814}, "Sn": {"anions_around": 5.2, "median_bond_angstrom": 2.084}}, "largest_force_left_ev_angstrom": 0.014, "structure_from_learned_potential": {"lattice_angstrom": [[11.73, 0.0, 0.0], [0.0, 11.73, 0.0], [0.0, 0.0, 11.73]], "sites_fractional": [["Al", 0.63, 0.1597, 0.1118], ["O", 0.1348, 0.3845, 0.1307], ["O", 0.5003, 0.1159, 0.1701], ["O", 0.8171, 0.3291, 0.9326], ["O", 0.9477, 0.2084, 0.1444], ["Al", 0.9622, 0.0936, 0.0524], ["O", 0.1511, 0.0389, 0.1764], ["Al", 0.4429, 0.9889, 0.2621], ["O", 0.3111, 0.2078, 0.0686], ["Al", 0.6643, 0.3028, 0.4329], ["Al", 0.621, 0.6724, 0.5769], ["O", 0.0808, 0.9023, 0.5675], ["O", 0.4572, 0.3773, 0.1249], ["Al", 0.2664, 0.3892, 0.6211], ["O", 0.0879, 0.1117, 0.9671], ["Al", 0.5954, 0.8707, 0.0663], ["Al", 0.7948, 0.9574, 0.1882], ["N", 0.1915, 0.8093, 0.8421], ["Al", 0.0661, 0.9107, 0.1936], ["Al", 0.9484, 0.168, 0.7014], ["Al", 0.4871, 0.4619, 0.7936], ["Al", 0.1445, 0.3596, 0.8035], ["N", 0.5009, 0.9368, 0.9623], ["Sn", 0.8084, 0.7426, 0.3913], ["Sn", 0.0202, 0.5607, 0.6314], ["O", 0.6405, 0.1557, 0.4095], ["O", 0.482, 0.3632, 0.9067], ["Al", 0.8162, 0.2376, 0.2149], ["Sn", 0.869, 0.4391, 0.391], ["O", 0.9876, 0.8978, 0.9298], ["Al", 0.7673, 0.3914, 0.0625], ["O", 0.3175, 0.9124, 0.2655], ["O", 0.0257, 0.2826, 0.3407], ["O", 0.5691, 0.7238, 0.0402], ["O", 0.2488, 0.3845, 0.917], ["O", 0.0469, 0.4397, 0.9019], ["O", 0.4772, 0.0702, 0.6929], ["Al", 0.2121, 0.6933, 0.1383], ["Al", 0.3916, 0.2294, 0.1973], ["O", 0.0013, 0.4961, 0.3014], ["Sn", 0.1237, 0.9824, 0.8371], ["O", 0.9877, 0.4224, 0.5232], ["O", 0.1958, 0.6414, 0.2709], ["Al", 0.7569, 0.4837, 0.6546], ["Al", 0.5344, 0.4286, 0.5843], ["N", 0.5005, 0.8503, 0.8579], ["O", 0.1087, 0.7992, 0.1048], ["O", 0.0257, 0.1746, 0.5696], ["O", 0.8969, 0.8272, 0.5105], ["O", 0.7391, 0.8875, 0.0694], ["O", 0.1908, 0.0944, 0.4446], ["O", 0.6817, 0.0244, 0.8084], ["Al", 0.0643, 0.2939, 0.4799], ["Sn", 0.5362, 0.1076, 0.5291], ["O", 0.9383, 0.9731, 0.1514], ["O", 0.7121, 0.6704, 0.8743], ["O", 0.7572, 0.6337, 0.6272], ["O", 0.9657, 0.7367, 0.3204], ["O", 0.0998, 0.9065, 0.3396], ["N", 0.4961, 0.593, 0.2506], ["Sn", 0.6535, 0.884, 0.7149], ["O", 0.2157, 0.0515, 0.6966], ["Al", 0.6054, 0.5785, 0.3667], ["Al", 0.6281, 0.8992, 0.4173], ["Sn", 0.5254, 0.0759, 0.8605], ["O", 0.6893, 0.291, 0.1402], ["Al", 0.0401, 0.8168, 0.4474], ["O", 0.7501, 0.4102, 0.5236], ["N", 0.8852, 0.502, 0.7399], ["Al", 0.4675, 0.438, 0.2666], ["O", 0.2483, 0.2776, 0.718], ["O", 0.0184, 0.2789, 0.7764], ["O", 0.3818, 0.1707, 0.8497], ["O", 0.5038, 0.9811, 0.3998], ["N", 0.6383, 0.7429, 0.4371], ["O", 0.8542, 0.0827, 0.9448], ["O", 0.7973, 0.2908, 0.3537], ["Sn", 0.3369, 0.8408, 0.9347], ["O", 0.5268, 0.8675, 0.1999], ["Al", 0.1212, 0.0485, 0.5721], ["Al", 0.7669, 0.1887, 0.8794], ["Al", 0.5249, 0.4639, 0.0168], ["Al", 0.2985, 0.2173, 0.4192], ["O", 0.5624, 0.2908, 0.5513], ["O", 0.3737, 0.1736, 0.5443], ["O", 0.159, 0.473, 0.6889], ["Al", 0.8707, 0.9594, 0.8505], ["Al", 0.8412, 0.6757, 0.7799], ["O", 0.4033, 0.442, 0.6639], ["Al", 0.4737, 0.721, 0.1689], ["O", 0.7538, 0.8981, 0.3202], ["O", 0.3461, 0.7429, 0.0831], ["Al", 0.3563, 0.2856, 0.9445], ["O", 0.5468, 0.5578, 0.5127], ["O", 0.331, 0.126, 0.2962], ["O", 0.615, 0.4594, 0.7129], ["Al", 0.0165, 0.3518, 0.2076], ["Al", 0.9482, 0.8618, 0.6529], ["O", 0.9181, 0.6644, 0.9232], ["Al", 0.5657, 0.7, 0.8769], ["O", 0.6305, 0.1735, 0.9588], ["N", 0.9767, 0.0136, 0.7364], ["Sn", 0.0649, 0.7398, 0.9409], ["O", 0.1631, 0.6082, 0.0203], ["O", 0.4834, 0.5725, 0.8957], ["Sn", 0.7737, 0.6676, 0.0457], ["O", 0.766, 0.5757, 0.353], ["Al", 0.2115, 0.0948, 0.0531], ["O", 0.5647, 0.7329, 0.7008], ["O", 0.5923, 0.4162, 0.3511], ["O", 0.6434, 0.9586, 0.561], ["Al", 0.9231, 0.385, 0.8369], ["O", 0.3776, 0.3242, 0.3198], ["O", 0.215, 0.3305, 0.4915], ["Al", 0.0698, 0.6194, 0.3387], ["Al", 0.3337, 0.1488, 0.6975], ["O", 0.7459, 0.0975, 0.1848], ["O", 0.6683, 0.4961, 0.0321], ["O", 0.8112, 0.2125, 0.7396], ["Al", 0.1475, 0.4591, 0.009], ["O", 0.266, 0.9957, 0.954], ["N", 0.8166, 0.8415, 0.7539], ["O", 0.871, 0.3979, 0.1683], ["O", 0.9847, 0.7141, 0.7062], ["O", 0.0737, 0.657, 0.4893], ["Al", 0.2185, 0.011, 0.3169]]}, "structure_after_r2scan": {"lattice_angstrom": [[11.966, -0.041, 0.13], [-0.041, 11.564, 0.171], [0.13, 0.171, 11.591]], "sites_fractional": [["Al", 0.6282, 0.1607, 0.1132], ["O", 0.1301, 0.3754, 0.1291], ["O", 0.4988, 0.1144, 0.1677], ["O", 0.8164, 0.3209, 0.9328], ["O", 0.9444, 0.2053, 0.1483], ["Al", 0.961, 0.0965, 0.0503], ["O", 0.15, 0.0393, 0.1774], ["Al", 0.4406, 0.9871, 0.2641], ["O", 0.3117, 0.2104, 0.0669], ["Al", 0.6655, 0.2967, 0.4364], ["Al", 0.6265, 0.6721, 0.5837], ["O", 0.0774, 0.9018, 0.5673], ["O", 0.4637, 0.378, 0.1287], ["Al", 0.2688, 0.3925, 0.615], ["O", 0.0882, 0.1134, 0.9668], ["Al", 0.5936, 0.8724, 0.0642], ["Al", 0.7943, 0.9546, 0.1807], ["N", 0.1979, 0.8095, 0.8456], ["Al", 0.0634, 0.9094, 0.1949], ["Al", 0.954, 0.1694, 0.7017], ["Al", 0.4872, 0.4636, 0.7891], ["Al", 0.1447, 0.3618, 0.8004], ["N", 0.4973, 0.9394, 0.9595], ["Sn", 0.8081, 0.7436, 0.393], ["Sn", 0.0186, 0.5614, 0.6336], ["O", 0.6225, 0.1584, 0.3958], ["O", 0.479, 0.3625, 0.9062], ["Al", 0.8116, 0.2346, 0.215], ["Sn", 0.8697, 0.4347, 0.3928], ["O", 0.9946, 0.8938, 0.9327], ["Al", 0.7655, 0.3887, 0.0587], ["O", 0.3174, 0.9088, 0.2663], ["O", 0.0135, 0.2903, 0.3449], ["O", 0.5681, 0.7236, 0.0401], ["O", 0.2466, 0.3879, 0.9125], ["O", 0.0468, 0.4403, 0.9004], ["O", 0.4664, 0.0635, 0.6915], ["Al", 0.2134, 0.6927, 0.14], ["Al", 0.3943, 0.2314, 0.1941], ["O", 0.9919, 0.5024, 0.2929], ["Sn", 0.1282, 0.9819, 0.8378], ["O", 0.9883, 0.4262, 0.5239], ["O", 0.1928, 0.6379, 0.2745], ["Al", 0.7592, 0.4799, 0.6591], ["Al", 0.5424, 0.4192, 0.5819], ["N", 0.5112, 0.8552, 0.8546], ["O", 0.1121, 0.7994, 0.1062], ["O", 0.0304, 0.1764, 0.5687], ["O", 0.895, 0.8296, 0.5112], ["O", 0.7356, 0.8878, 0.0625], ["O", 0.1921, 0.094, 0.4427], ["O", 0.6749, 0.0495, 0.7967], ["Al", 0.0663, 0.3002, 0.4793], ["Sn", 0.5296, 0.1043, 0.5274], ["O", 0.9376, 0.9695, 0.1484], ["O", 0.716, 0.6704, 0.878], ["O", 0.7607, 0.6336, 0.6306], ["O", 0.9632, 0.7422, 0.318], ["O", 0.1014, 0.9047, 0.3401], ["N", 0.4991, 0.5932, 0.2591], ["Sn", 0.656, 0.8931, 0.7214], ["O", 0.216, 0.0506, 0.6933], ["Al", 0.606, 0.582, 0.3735], ["Al", 0.6282, 0.9005, 0.4176], ["Sn", 0.5211, 0.0858, 0.857], ["O", 0.6864, 0.2918, 0.1457], ["Al", 0.0362, 0.8171, 0.4487], ["O", 0.7525, 0.4061, 0.5277], ["N", 0.8853, 0.5007, 0.7436], ["Al", 0.4721, 0.437, 0.2723], ["O", 0.2451, 0.2787, 0.7148], ["O", 0.0232, 0.2777, 0.7778], ["O", 0.38, 0.1767, 0.8432], ["O", 0.5, 0.9737, 0.4034], ["N", 0.6415, 0.7436, 0.4404], ["O", 0.8553, 0.0789, 0.9424], ["O", 0.7939, 0.2868, 0.3553], ["Sn", 0.3414, 0.8448, 0.935], ["O", 0.5251, 0.8671, 0.1998], ["Al", 0.1205, 0.0484, 0.5722], ["Al", 0.7619, 0.1793, 0.8711], ["Al", 0.5282, 0.4613, 0.0128], ["Al", 0.2969, 0.2175, 0.4159], ["O", 0.5772, 0.2759, 0.5688], ["O", 0.3737, 0.1811, 0.5412], ["O", 0.1611, 0.4777, 0.6831], ["Al", 0.8827, 0.9551, 0.8548], ["Al", 0.8422, 0.6749, 0.7834], ["O", 0.4077, 0.4355, 0.6595], ["Al", 0.4731, 0.7195, 0.1715], ["O", 0.7529, 0.8993, 0.3177], ["O", 0.348, 0.7393, 0.0841], ["Al", 0.3521, 0.2887, 0.9387], ["O", 0.553, 0.5586, 0.5219], ["O", 0.3324, 0.1237, 0.2942], ["O", 0.6167, 0.454, 0.7143], ["Al", 0.0086, 0.3509, 0.204], ["Al", 0.9473, 0.8655, 0.6532], ["O", 0.9184, 0.6642, 0.9299], ["Al", 0.5717, 0.7005, 0.8746], ["O", 0.6285, 0.1758, 0.9591], ["N", 0.9837, 0.0131, 0.7374], ["Sn", 0.0674, 0.7351, 0.9434], ["O", 0.1643, 0.606, 0.0232], ["O", 0.4882, 0.5723, 0.8937], ["Sn", 0.7698, 0.6657, 0.0494], ["O", 0.7655, 0.5748, 0.3573], ["Al", 0.2099, 0.0986, 0.0522], ["O", 0.5733, 0.7323, 0.7081], ["O", 0.586, 0.4136, 0.3687], ["O", 0.6436, 0.9626, 0.561], ["Al", 0.9249, 0.3785, 0.8387], ["O", 0.3763, 0.3242, 0.3191], ["O", 0.2137, 0.3339, 0.4868], ["Al", 0.0635, 0.6214, 0.336], ["Al", 0.3311, 0.1501, 0.6938], ["O", 0.7445, 0.095, 0.1789], ["O", 0.6686, 0.4941, 0.0278], ["O", 0.8213, 0.219, 0.7363], ["Al", 0.1454, 0.4564, 0.0073], ["O", 0.2661, 0.9998, 0.9531], ["N", 0.8164, 0.8489, 0.7582], ["O", 0.8682, 0.3967, 0.1619], ["O", 0.9828, 0.7162, 0.7099], ["O", 0.0662, 0.6589, 0.4878], ["Al", 0.2191, 0.0082, 0.3153]]}, "run_times": ["r²SCAN and HSE06 on the channel's crystal in our DFT code (4 atoms): 11 s on 16 vCPUs (Intel Xeon).", "melt, quench and vibrations of the glass with PET-MAD, 6 runs (126 atoms): 1,376 to 3,179 s each on 4 vCPUs (AMD EPYC, Intel Xeon).", "r²SCAN relaxation of the glass in our DFT code, 6 runs (126 atoms): 186 to 390 s each on 16 vCPUs (Intel Xeon).", "levels of the glass in our DFT code, once with HSE06 and twice with dielectric-dependent PBE0, 6 runs (126 atoms): 310 to 476 s each on 16 vCPUs (Intel Xeon).", "melt and quench of the insulator on the channel with PET-MAD, 10 runs (303 atoms): 723 to 2,277 s each on 16 vCPUs (AMD EPYC, Intel Xeon).", "r²SCAN relaxation of the stack in our DFT code, 10 runs (393 atoms): 369 to 1,063 s each on 16 vCPUs (Intel Xeon)."]}